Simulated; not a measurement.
{"formula": "Pd6Sn2Ge", "space_group": "P-62m", "property": "optical response and colour of a metal", "method": {"name": "r²SCAN", "program": "dft", "known_error": "In our tests on 21 metals, its reflectance near 633 nm missed the measured one by 4 percentage points in the median, but by 19 to 28 in copper, TiN and AuAl₂, and in an earlier test by 38 in VN."}, "notes": ["The spectrum is that of independent particles, without local fields or spin–orbit coupling. The free electrons' damping isn't calculated, but taken as 0.1 eV. The transitions between bands are smeared by 0.1 eV, and their lifetimes, which would smooth peaks and dips, are left out.", "A reflectance is a flat surface's at normal incidence, and the colour is that of its mirror reflection in daylight. They and ε are means over polarisations. The film is free-standing and has that mean ε, and the sunlight is AM1.5G. The sphere is far smaller than the wavelength, and a value for a range is a mean over photon energy.", "The lowest plasmon is taken as the first energy at which ε₁ rises through zero with an ε₂ under 2, or under 5 if that zero is sharp. The strongest peak of energy loss can lie far higher. Over 8 eV ε₁ often grazes zero, so the plasmon can be many eV wide, and another zero could have counted. Its energy hasn't been tested against measurement."], "values": {"unscreened_plasma_energy_of_free_electrons_eV": 4.87, "least_unscreened_plasma_energy_over_polarisations_eV": 4.54, "polarisation_of_plasmon_and_onset": "along c", "lowest_plasmon_eV": 14.12, "interband_onset_eV": null, "reflectance_percent": {"450 nm": 56, "550 nm": 61, "633 nm": 57, "650 nm": 56}, "permittivity_at_633_nm": {"ε1": 3.0, "ε2": 27}, "interband_ε2": {"0.5 eV": 28, "0.75 eV": 16, "1 eV": 16, "1.25 eV": 20, "1.5 eV": 22, "2 eV": 27, "3 eV": 10, "5 eV": 6.8}, "colour_CIELAB": {"L*": 82, "a*": -4, "b*": 4, "C*": 6}, "sunlight_absorbed_by_an_opaque_piece_percent": 42, "daylight_through_a_10_nm_film_percent": 18, "width_of_hyperbolic_range_eV": 0.0, "absorption_of_a_small_sphere_in_water_um2_per_um3": {"400 to 700 nm": 16, "700 to 1350 nm": 5.8}, "mean_interband_ε2_from_800_to_2500_nm": 19}, "structure": {"cell": {"a": 7.009, "c": 3.472}, "sites": [["Pd", "3f", 0.2553, 0, 0], ["Pd", "3g", 0.6155, 0, 0.5], ["Sn", "2c", "1/3", "2/3", 0], ["Ge", "1b", 0, 0, 0.5]], "relaxed_in": "r²SCAN", "starting_structure": "a calculated one from the Open Quantum Materials Database"}, "ground_state": {"method": "r²SCAN", "program": "dft", "energy_above_hull_meV_per_atom": 0, "magnetic_order": "none"}, "notes_on_the_results": {"notes": ["The free electrons' plasma energy is 4.87 eV (4.5 across c and 5.5 along c). The plasmon is given for light polarised along c, where the crystal conducts best. That polarisation's ε₁ first rises through zero at 1.08 eV, but with an ε₂ of 11 that is too damped to count as a plasmon. The lowest zero that is sharp, or has little loss, is the plasmon at 14.12 eV.", "Up to 8 eV, the mean ε₂ of the transitions between bands has a local peak of 27 at 2.0 eV. For light polarised along c, the ε₂ of the transitions between bands is already over 1 at 0.3 eV, the lowest energy that is looked at, so no onset is given. A clear window, in which it stays under 1 just above the plasmon, is looked for only where the plasmon lies under 5 eV.", "At 633 nm, depending on the polarisation, it reflects 58% across c and 54% along c, a contrast of 5 points by the unrounded values.", "The absorption of a small sphere of it in water has no strong, clear peak between 0.5 and 5 eV, but rises to 66 μm² per μm³ by 5 eV. The sphere's plasmon needs ε₁ near −3.5 and a small ε₂.", "From 3.85 eV to 4.77 eV, ε₁ is negative for one polarisation and positive for another, and that is the widest of several such stretches. But to count as hyperbolic it has to be larger in size than ε₂ in both, and no such range is 0.05 eV wide. Within that stretch it comes nearest at 3.96 eV, where ε is −0.91 + 8.2i across c and 0.84 + 7.5i along c."]}, "run_times": {"this_property": ["r²SCAN single point with independent-particle optics (9 atoms, 468 k-points, 152 bands, k·p interpolation between the k-points): 2.1 min on 4 vCPUs (AMD EPYC)."]}}